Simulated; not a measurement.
{"step": "SiHBr* → SiBr* + H*", "face": "tetragonal MoSi₂(110)", "about": "Part of a network of reactions for the thermal atomic layer deposition of MoSi2 on itself. The slab was cut from the crystal at rev-vdW-DF2's lattice (a = 3.215, c = 7.867 Å), and is 6.8 Å thick, with its lowest 50% of atoms held and Mo and Si outermost. In rev-vdW-DF2 its surface energy is 8% above that of the lowest face that was tried, (112), at chemical potentials midway between those of the film's equilibria with its two neighbouring solids. In rev-vdW-DF2's tests of this slab with Cl, CO and an adatom, a finer k-mesh than the energies' moved an energy of adsorption by up to 0.005 eV (0.2%), a wider cell (where the site was the same) by 0.007 eV (0.3%), and more held layers by 0.04 eV (2.1%), where the percentages are of those energies' mean size. The film is taken to be this form of the crystal, though it may grow in another, or be amorphous.", "method": "Plane-wave PAW DFT in our DFT code. rev-vdW-DF2 made the structures and vibrations, from starts that learned potentials proposed, and r²SCAN+rVV10, optB88-vdW and RPBE are single points on those structures. optB88-vdW is close kin to rev-vdW-DF2, so their agreement shows little, and RPBE has no dispersion, so it binds large fragments too weakly. A star marks what is adsorbed. Each fragment is alone in its cell on a clean face, where a film that grows is crowded and rough. Energies are electronic, with no zero-point energy unless they say so. The slab is Mo28Si56, with its lowest 42 atoms held, in a cell of 1.25 nm² by 25 Å, with a dipole correction. Its k-mesh is 2×2 shifted for structures and 3×3 for energies, which are extrapolated from a Gaussian smearing of 0.2 eV. Each energy had a search for lower electronic states. rev-vdW-DF2's also tested for a magnet, and the other methods have spin only where it found one. Wavenumbers are with the slab held still, so by the reduced mass the stretch of a bond to one of its atoms is too low, by up to about half where that atom is much the lighter. Reactants and products are each at their lowest found, and apart, from runs that aren't among those timed here. Atoms count as bonded within 1.22 times the sum of their covalent radii plus 0.1 Å, and hollows of different stacking aren't told apart.", "search": "The learned potential PET-MAD began 36 scans and 80 guesses with the bonds half made, and refined the lowest, which it also tried at 24 other places. Another learned potential climbed from 32 copies of the lowest tops. DFT tried 3 of the lowest paths, and a lower one may exist. Moves between sites and conformers are taken to be faster than the step. One calculator jumped between all these structures, which is the likely cause of any warning on its trajectory's energy.", "known_errors": ["Against 15 barriers of small molecules on Ru, Rh, Ir and NiAl, derived from measurements (three are those of functionals that match molecular beams, one of them RPBE), the mean absolute error was 0.41 eV (46% of the mean size) in rev-vdW-DF2, 0.50 (55%) in r²SCAN+rVV10, 0.35 (39%) in optB88-vdW and 0.16 (18%) in RPBE. On average rev-vdW-DF2 put the 7 from the gas 0.56 eV (77%) too low, the 5 splittings on the surface 0.29 eV (31%) too low and the 3 recombinations 0.28 eV (22%) too high. In rev-vdW-DF2, 29 differences between them of over 0.2 eV (0.87 on average) were 58% off, and 86% had the right sign. So rev-vdW-DF2 missed our pass mark (0.2 eV and 25%, with differences under 50% off and 85% right in sign). RPBE met it. Trends between faces are barely tested. No measured case had a halogen, a precursor or a large ligand, or was on Mo or a silicide.", "A random 162 steps were searched again on PET-MAD alone, about three times as hard and from another seed. In rev-vdW-DF2 its top was over 0.1 eV lower (about 14% of a typical barrier) in 24, and that much higher in 11. Only 10 of the lower ones were converged saddles that lead to the products, and those were at most 0.5 eV lower.", "As a test of the program alone, VASP made r²SCAN+rVV10 single points on the same structures for 1099 steps of smaller fragments without spin. Its barriers differed from our DFT code's by a mean 0.004 eV (0.6% of their mean size), and by at most 0.03."], "outcome": "On the lowest proposed path DFT couldn't converge this step's saddle, so the barrier is only an estimate, which may be too high or too low. The top is no stationary point: DFT relaxed it with its reacting coordinates held where PET-MAD's path was highest, and with springs on any other bond within the adsorbate that was about to part. ", "reaction_energy_eV": {"rev-vdW-DF2": -0.04, "r²SCAN+rVV10": 0.14, "optB88-vdW": -0.07, "RPBE": 0.21, "range": "0.28 eV, 243% of their mean size (0.21 eV without RPBE)", "signs": "differ"}, "in_rev-vdW-DF2": {"apart": {"SiHBr*": "Si to 2 Mo and 2 Si; H to 1 Mo", "H*": "H to 1 Mo", "SiBr*": "Si to 2 Mo and 2 Si; Br to 1 Mo"}, "at_the_top": {"bonds_to_the_slab_Å": {"Si1–Si(s)": [2.29, 2.75], "Si1–Mo(s)": [2.64], "H2–Si(s)": [1.79], "H2–Mo(s)": [1.95], "Br3–Mo(s)": [2.66]}, "own_bonds_Å": {"Si1–Br3": 2.77}, "bader_charge_e": -0.71, "bader_charges_e": {"Si1": 0.26, "H2": -0.47, "Br3": -0.49}, "work_function_eV": {"clean": 4.45, "with_it": 4.77}, "d_band_centre_of_the_bonded_atoms_when_clean_eV": -0.11, "largest_move_of_a_slab_atom_Å": 0.28, "wavenumbers_cm-1": "98i 49 78 134 176 320 434 768 1033", "structure_Å": "Si1 0.00 0.00 1.84; H2 -1.88 0.77 1.28; Br3 0.64 -2.61 2.51; Si(s) -1.07 1.79 0.04; Si(s) -0.30 -1.02 -0.19; Mo(s) 1.45 1.15 -0.04; Mo(s) -2.76 -0.35 -0.05; Mo(s) 0.66 -3.35 -0.04"}}, "run_times": ["a search for a fragment's poses with the learned potential PET-MAD (87 atoms): 114 s on 16 vCPUs (Intel Xeon).", "a search for a step's saddles with the learned potential PET-MAD (87 atoms): 1,915 s on 16 vCPUs (AMD EPYC).", "rev-vdW-DF2 search for a saddle and its ends in our DFT code, with the learned potential PET-MAD choosing the steps, 2 runs (87 atoms): 643 to 4,261 s each on 16 vCPUs (AMD EPYC, Intel Xeon).", "rev-vdW-DF2 relaxation of a slab in our DFT code (84 atoms): 23 s on 16 vCPUs (AMD EPYC).", "rev-vdW-DF2 single point on a slab in our DFT code, with a search for lower electronic states, 3 runs (84 to 87 atoms): 23 to 493 s each on 16 vCPUs (AMD EPYC, Intel Xeon).", "r²SCAN+rVV10 single point on a slab in our DFT code, with a search for lower electronic states, 2 runs (84 to 87 atoms): 89 to 114 s each on 16 vCPUs (AMD EPYC).", "optB88-vdW single point on a slab in our DFT code, with a search for lower electronic states, 2 runs (84 to 87 atoms): 34 to 58 s each on 16 vCPUs (AMD EPYC, Intel Xeon).", "RPBE single point on a slab in our DFT code, with a search for lower electronic states, 2 runs (84 to 87 atoms): 25 to 37 s each on 16 vCPUs (AMD EPYC).", "searches for saddles and their ends with a learned potential, and not DFT (87 atoms): 20 s on one shared H100.", "rev-vdW-DF2 force constants of an adsorbate by finite differences in our DFT code (87 atoms): 267 s on 16 vCPUs (AMD EPYC)."]}